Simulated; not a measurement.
{"formula": "AgMgNiF6", "space_group": "C2/c", "property": "surface energy and band edges", "of": {"face": "(0 1 1)", "termination": "F, with 2 F at 0.35 Å beneath it as cut"}, "method": {"name": "r²SCAN+U (U = 2.4 eV on Ni) on a slab, with HSE06 for the band edges that are marked so", "program": "dft", "known_error": "Magnets with a gap are untested, and on ten faces of other crystals ionisation energies were on average 0.8 eV too low in r²SCAN and 0.4 eV off in HSE06, and up to 1.7 and 1.1 too low. No slab in those tests had a U."}, "notes": ["The slab was started in the crystal's magnetic order, and no other was tried at the face.", "The moments are sizes, for each element's outermost atoms, however deep those lie. Each is within a sphere whose radius is about 0.4 of its atom's shortest bond, so a change in that bond at the face changes the value by that alone.", "The cut breaks 5.9 Ag–F (2.13 to 2.48 Å), 3.0 Mg–F (2.01 Å) and 3.0 Ni–F (2.00 Å) bonds per nm², for the two new faces together.", "With a U, the d or f electrons at a face may have several states, and no other was sought.", "The slab is bare and stoichiometric. A learned potential (PET-OMat) chose its cut and starting positions, from which r²SCAN+U relaxed it, with its middle held. A reconstruction may have been missed.", "The remaining notes are on the crystal's structure and ground state.", "r²SCAN+U can choose the wrong magnetic order, or give one to a crystal that really has none."], "caution": "The crystal's structure or ground state is in some doubt; see the notes after the results.", "values": {"surface_energy_J_per_m2": 0.5, "ionisation_energy_eV": 7.63, "electron_affinity_eV": 7.12, "ionisation_energy_hse06_eV": 8.64, "electron_affinity_hse06_eV": 6.6, "gap_at_face_eV": 0.52, "tensile_surface_stress_averaged_over_directions_N_per_m": 1.2, "outer_atoms_move_out_from_slab_middle_A": {"F": -0.06}, "moment_within_spheres_of_topmost_atoms_μB": {"Ni": 1.64, "Ag": 0.54}, "their_moment_within_spheres_in_the_crystal_μB": {"Ni": 1.69, "Ag": 0.58}}, "structure": {"cell": {"a": 5.15, "b": 9.064, "c": 9.491, "beta": 92.06}, "sites": [["Ag", "4a", 0, 0, 0], ["Mg", "4e", 0, 0.3154, 0.25], ["Ni", "4e", 0, 0.6491, 0.25], ["F", "8f", 0.1566, 0.4826, 0.3625], ["F", "8f", 0.1797, 0.1557, 0.366], ["F", "8f", 0.1903, 0.1999, 0.8585]], "relaxed_in": "r²SCAN+U (U = 2.4 eV on Ni)", "starting_structure": "a calculated one from the Alexandria database", "slab": {"atoms": 108, "thickness_A": 19.7, "surface_cell": {"a": 5.15, "b": 13.12, "gamma": 88.5}}}, "ground_state": {"method": "r²SCAN+U", "program": "dft", "energy_above_hull_meV_per_atom": 45, "magnetic_order": "ferrimagnetic", "kind_of_order_is_decided_in_this_method": false}, "notes_on_the_results": {"notes": ["The remaining notes are on the crystal's structure and ground state.", "The crystal's relaxation began in space group P-31c with 18 atoms in the primitive cell, and didn't keep that symmetry.", "The magnetic order is undecided, since the lowest states are too close to rank with confidence.", "The gap depends on the order: in r²SCAN+U and on the same k-points, another state, with opposed spins and no net moment, has a gap that is 0.16 eV wider.", "The crystal has moments on Ag, which has no U, and in our tests on such compounds the gap in r²SCAN+U was typically a third of HSE06's."]}, "run_times": {"this_property": ["The learned potential PET-OMat, first guess at the structure, which DFT may not use (36 atoms): 10 s on 4 vCPUs (AMD EPYC).", "The learned potential PET-OMat, screening and relaxations of candidate slabs, 4 runs: from 2.1 min (at most 96 atoms, 1 face) to 9.7 min (at most 200 atoms, 11 faces) on 16 vCPUs, summing to 17 min.", "r²SCAN+U relaxation in a fixed cell, 8 runs (spin-polarised, cell with vacuum): from 1.9 min (108 atoms, 15 k-points, 3 steps) to 14 min (108 atoms, 15 k-points, 5 steps) on 16 vCPUs, summing to 42 min.", "r²SCAN+U single point, 16 runs (spin-polarised): from 31 s (36 atoms, 72 k-points) to 10 min (108 atoms, 24 k-points, cell with vacuum) on 16 vCPUs, summing to 50 min.", "r²SCAN+U single point with band energies, 5 runs (spin-polarised): from 6 s (18 atoms, 108 k-points, bands at 1 k-point) to 13 min (108 atoms, 24 k-points, bands at 22 k-points, cell with vacuum) on 16 vCPUs, summing to 32 min.", "r²SCAN+U single point with band energies (18 atoms, 32 k-points, bands at 1 k-point, spin-polarised): 19 s on 4 vCPUs (Intel Xeon).", "HSE06 single point with band energies (18 atoms, 32 k-points, bands at 3 k-points, spin-polarised): 63 s on 16 vCPUs (AMD EPYC).", "HSE06 single point, 4 runs (72 atoms, 8 k-points, spin-polarised, cell with vacuum): 9.7 to 17 min each on 16 vCPUs, summing to 59 min.", "Together these used 54 vCPU-hours.", "These runs were for 4 cuts of its faces together."]}}